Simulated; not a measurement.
{"formula": "MgCoSi2O6", "space_group": "C2/c", "property": "band gap", "method": {"name": "HSE06, without phonons or spin–orbit coupling", "program": "dft", "known_error": "In our tests on 44 magnetic insulators of 3d metals, HSE06 missed the measured gap, mostly an edge of absorption, by 0.7 eV on average, and was usually too wide."}, "notes": ["Whether the gap is direct is judged in the zone of the magnetic cell, which is twice as large as the crystal's primitive cell and folds its bands.", "Excitations within a partly filled d shell can absorb light far below this gap.", "The remaining notes are on the crystal's structure and ground state.", "r²SCAN+U can choose the wrong magnetic order, or give one to a crystal that really has none."], "caution": "Some of these results are doubtful; see the notes after them.", "values": {"band_gap_eV": 4.62, "gap_type": "direct", "least_direct_gap_eV": 4.62, "sizes_of_the_largest_moments_within_atomic_spheres_μB": {"Co": 2.63}}, "structure": {"cell": {"a": 9.428, "b": 8.888, "c": 4.994, "beta": 102.04}, "sites": [["Mg", "4e", 0, 0.2693, 0.25], ["Co", "4e", 0, 0.9043, 0.25], ["Si", "8f", 0.2005, 0.4102, 0.7859], ["O", "8f", 0.1238, 0.0942, 0.1455], ["O", "8f", 0.1199, 0.2685, 0.6301], ["O", "8f", 0.1475, 0.4416, 1.0809]], "relaxed_in": "r²SCAN+U (U = 2.3 eV on Co)", "starting_structure": "a calculated one from the Materials Project"}, "ground_state": {"method": "r²SCAN+U", "program": "dft", "energy_above_hull_meV_per_atom": 20, "band_gap_eV": 3.54, "magnetic_order": "antiferromagnetic"}, "notes_on_the_results": {"notes": ["Those differ slightly, which adds to the error of any difference between the runs, and can by itself fail a check.", "HSE06 was started in more than one way, since it can stay in whichever state of an open shell it begins with.", "The run that is given began from the ground state's own filling of the orbitals, with a U on the d or f orbitals in its semilocal first stage alone.", "It ends 4.1 meV per atom below the state that HSE06 reaches from r²SCAN+U's moments alone, on the same structure.", "The remaining notes are on the crystal's structure and ground state.", "The crystal's relaxation moved far from the starting structure.", "The crystal lies 20 meV per atom above another structure of this formula, one from the Materials Project in space group Pbca."]}, "run_times": {"this_property": ["HSE06 single point with band energies (40 atoms, 16 k-points, bands at 4 k-points, spin-polarised): 49 s on 16 vCPUs (AMD EPYC).", "PBEsol+U single point (40 atoms, 6 k-points, spin-polarised): 38 s on 4 vCPUs (Intel Xeon).", "PBEsol+U single point (40 atoms, 6 k-points, spin-polarised): 9 s on 16 vCPUs (Intel Xeon).", "PBEsol+U search for the lowest filling of the orbitals (40 atoms, 6 k-points, spin-polarised, light settings): 5.2 min on 4 vCPUs (Intel Xeon).", "HSE06 single point with band energies, 2 runs (40 atoms, 16 k-points, bands at 4 k-points, spin-polarised): 11 to 32 min each on 16 vCPUs (Intel Xeon).", "Together these used 12 vCPU-hours."]}}